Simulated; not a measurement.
{"what": "Modifying a surface, as before an etch: OH replaced by Cl, on hydroxylated MgO(111), with 13.1 bridging OH per nm²", "coverage": "12 exchanges in the cell, which is 13.1 per nm², or 1 for each (1×1) cell of the unreconstructed face", "series": "The coverage changes, through 1, 3, 6, 9 and 12 in the cell.", "method": "Plane-wave PAW DFT in our DFT code, with a smooth cutoff centred on 570 eV, a Γ-centred 2×2 mesh, a dipole correction, and Gaussian smearing of 0.02 eV, extrapolated to zero. Slabs and gases were relaxed in r²SCAN+rVV10. RPBE, rev-vdW-DF2 and HSE06 are single points on the r²SCAN+rVV10 structures and lattice, and of those only rev-vdW-DF2 has dispersion. The cell keeps the untreated lattice, so a modified layer can be strained. Energies have no zero-point, thermal or spin–orbit terms, and none is a barrier. Each slab's energy had a search for lower electronic states, spin-polarised ones included (a lighter one in HSE06). Each gas is the lowest of a few shapes, in each functional's own lowest spin, which needn't be the measured ground state.", "starting_surface": "Mg₃₆H₂₄O₄₈, over 91.5 Å². The slab was cut from the bulk crystal, with 3 layers of Mg, of which the lowest is held. Both its outer planes are of OH.", "search": "Basin hopping with short anneals, on the learned potentials PET-MAD-XS and PET-MAD-S (1.6), which have no spin, tried 36,730 structures, with the added atoms on the surface, in its bonds and beneath it. From the lowest, 200 more were tried on another learned potential. The lowest structures at a neighbouring coverage (after a further search) and with other added elements were also tried here, first on a learned potential. The structure shown was missed by this coverage's own search, and found by a further search from a neighbouring coverage's lowest. The surface's own atoms could move, but none was added or lost beyond the exchange, which fixes only the net composition. A structure didn't count if a molecule had come off (but for a hydride that hydrogen bonds hold), if two like added atoms had bonded, if one lay among the held atoms, or if it stood over 6 Å above the starting top. DFT calculated 21 of them and relaxed 18, with PET-MAD-S choosing the optimiser's steps. The lowest in this cell needn't be the real surface's form, nor one that it can reach.", "known_errors": "This surface's values haven't been checked against measurements. On elemental metals, r²SCAN+rVV10 overbound 14 measured adatoms by a mean 12% of their bonds (0.41 eV), and RPBE erred by 5%. Against nine measured enthalpies of reactions among main-group gases, the bare electronic energies were off by a mean 2% (0.16 eV) in r²SCAN+rVV10, 8% in RPBE, 5% in rev-vdW-DF2 and 2% in HSE06. Against four of tungsten's fluorides, which also lack spin–orbit coupling, r²SCAN+rVV10 overbound by a mean 7% (0.9 eV). Removal energies haven't been checked against measurements, and aren't etch rates. They can jump by several eV between coverages, with how well the hole heals. Of about 1,600 whose remaining atoms another calculation also reached, a fifth were over 10% lower with the rest in its lowest known form. RPBE's removal energies can be far below the others'. In one test each on Si, TiN and HfO₂, relaxing the slabs in RPBE at its own volume raised them by 1, 5 and 19% (up to 0.65 eV), which closed under a fifth of that difference. A second search, twice as hard and from another seed, ended over 0.05 eV a cell above or below the first in 3 of 78 plain overlayers, and in 33 of 76 rebuilt layers. Those 33 differed by a median 3% of the mean reaction energy (0.04 eV), and four by over 10%. On the same structures and one k-point, VASP differed from our DFT code by a mean 0.7% in both 173 reaction energies (0.01 eV) and 100 removal energies (0.03 eV). Lower structures can still have been missed. A rebuilt layer's shift of levels depends on the structure that its search ended in, which all the methods share. In 76 such layers a second search moved it by a mean 22% (0.24 eV) in r²SCAN+rVV10, and by up to 2 eV, with a change of sign. It moved 78 plain overlayers' shifts by a mean 4%, and seven of those by 0.05 to 0.5 eV.", "lowest_structure_in_r²SCAN+rVV10": "Back bonds broken in the cell, besides those of the atoms that were exchanged: 8. Added atoms that lie beneath a neighbour: 3. Atoms other than H, N, O, S and halogens that lie over 1.2 Å from the starting places that they best match: 4 Mg (up to 4.5 Å; 3 lifted by over 1.5 Å, and at most 4.1). New bonds among the surface's own atoms: 2 Mg–O. New bonds to the starting surface's terminal groups aren't counted, though those can take part.", "reaction_energies_eV (negative is downhill)": [{"reaction": "OH(surface) + HCl(g) → Cl(surface) + H₂O(g)", "mean_from_the_starting_surface": {"r²SCAN+rVV10": 0.35, "RPBE": 0.14, "rev-vdW-DF2": 0.28, "HSE06": 0.26}, "methods_on_its_sign": "they agree", "mean_from_9_to_12_in_the_cell": {"r²SCAN+rVV10": 0.38, "RPBE": 0.18, "rev-vdW-DF2": 0.31, "HSE06": 0.31}}, {"reaction": "OH(surface) + 1/2 Cl₂(g) → Cl(surface) + 1/2 O₂(g) + 1/2 H₂(g)", "mean_from_the_starting_surface": {"r²SCAN+rVV10": 1.87, "RPBE": 1.59, "rev-vdW-DF2": 1.84, "HSE06": 1.9}, "methods_on_its_sign": "they agree"}], "taking_off_an_atom": {"about": "The energy to take one atom of the surface into the gas, alone or with ligands from within 5 Å. PET-MAD-S ranked up to 12 unlike atoms that have enough within that reach, mostly with only their own and the nearest others, and DFT relaxed what the easiest of those left behind. That had no further search, so each value is an upper bound on its reaction's energy in this cell. A lone atom was taken from a modified site. Bonds and moves are net changes, since a like atom can drop into the hole. Only these products were tried.", "from_this_surface": [{"leaves_as": "MgCl₂(g)", "its_unpaired_electrons_in_r²SCAN+rVV10": 0, "energy_eV": {"r²SCAN+rVV10": 3.13, "RPBE": 2.04, "rev-vdW-DF2": 2.82, "HSE06": 2.58}, "methods_on_the_sign": "they agree", "bonds_cut": {"Mg–Cl": 4}, "net_bonds_gained_by_the_rest": {"Mg–Cl": 2}, "its_ligands": "It had 2 of its 2 ligands already.", "atoms_tried": 4, "largest_move_of_the_rest_Å": 1.22}]}, "the_modified_layer": {"about": "All in r²SCAN+rVV10, as means over each group. For the surface's own atoms, two numbers are the values before and after the modification. Bonds are judged by distance. A back bond joins two of the starting surface's atoms, other than H and terminal groups, and counts as broken once it's 25% longer or another atom has gone into it. ICOHP (more negative for a stronger covalent bond, and not a bond energy) and the bond order ICOBI come from our DFT code's own, still provisional projection, and compare only between bonds of the same elements. Bader's charges are left out where their basins are in doubt. Löwdin's depend on the projection, and show only trends. An H on an anion can lie near enough to Mg to count as bonded to it, here and in the removals, which is only a contact.", "added_atoms": [{"atoms": "5 Cl, bonded to 2 Mg", "height_over_those_Å": 0.97, "Bader_charge_e": -0.86, "Löwdin_charge_e": -0.68, "Cl–Mg": {"length_Å": 2.389, "range_Å": [2.3, 2.58], "ICOHP_eV": -1.46, "ICOBI": 0.2}}, {"atoms": "4 Cl, bonded to 3 Mg", "height_over_those_Å": 1.66, "Bader_charge_e": -0.88, "Löwdin_charge_e": -0.65, "Cl–Mg": {"length_Å": 2.509, "range_Å": [2.34, 2.76], "ICOHP_eV": -1.2, "ICOBI": 0.15}}, {"atoms": "1 Cl, bonded to 4 Mg, with at least one of those over 0.6 Å above it", "height_over_those_Å": 1.14, "Bader_charge_e": -0.9, "Löwdin_charge_e": -0.64, "Cl–Mg": {"length_Å": 2.534, "range_Å": [2.51, 2.59], "ICOHP_eV": -1.01, "ICOBI": 0.11}}, {"atoms": "1 Cl, bonded to 3 Mg, with at least one of those over 0.6 Å above it", "height_over_those_Å": 0.3, "Bader_charge_e": -0.9, "Löwdin_charge_e": -0.67, "Cl–Mg": {"length_Å": 2.528, "range_Å": [2.48, 2.61], "ICOHP_eV": -1.06, "ICOBI": 0.13}}, {"atoms": "1 Cl, bonded to 2 Mg, with at least one of those over 0.6 Å above it", "height_over_those_Å": -1.0, "Bader_charge_e": -0.88, "Löwdin_charge_e": -0.7, "Cl–Mg": {"length_Å": 2.438, "ICOHP_eV": -1.25, "ICOBI": 0.17}}], "lowest_and_highest_added_atom_over_the_starting_top_Å": [-2.67, 2.78], "mean_distance_to_the_nearest_like_added_atom_Å": {"Cl": 3.37}, "the_surface's_atoms": [{"atoms": "6 Mg, bonded to 1 Cl of the added atoms", "rise_Å": -0.03, "Bader_charge_e": [1.75, 1.74], "change_of_Löwdin_charge_e": -0.02, "back_bonds_an_atom": {"before": 6.0, "kept": 4.5, "lost_in_the_exchange": 1.5}, "kept_back_bonds": {"to": "O", "length_Å": [2.091, 2.063], "ICOHP_eV": [-1.39, -1.43], "ICOBI": [0.138, 0.152]}}, {"atoms": "5 Mg, bonded to 2 Cl of the added atoms", "rise_Å": -0.11, "Bader_charge_e": [1.75, 1.73], "change_of_Löwdin_charge_e": -0.04, "back_bonds_an_atom": {"before": 6.0, "kept": 3.0, "lost_in_the_exchange": 3.0}, "kept_back_bonds": {"to": "O", "length_Å": [2.102, 2.011], "ICOHP_eV": [-1.35, -1.47], "ICOBI": [0.134, 0.164]}}, {"atoms": "1 lifted Mg, bonded to 3 Cl of the added atoms", "rise_Å": 2.91, "Bader_charge_e": [1.75, 1.74], "change_of_Löwdin_charge_e": -0.02, "back_bonds_an_atom": {"before": 6.0, "kept": 0.0, "broken": 2.0, "lost_in_the_exchange": 4.0, "new": {"O": 1.0}}}, {"atoms": "1 Mg, bonded to 4 Cl of the added atoms", "rise_Å": 0.14, "Bader_charge_e": [1.75, 1.74], "change_of_Löwdin_charge_e": -0.04, "back_bonds_an_atom": {"before": 6.0, "kept": 1.0, "broken": 1.0, "lost_in_the_exchange": 4.0, "new": {"O": 1.0}}, "kept_back_bonds": {"to": "O", "length_Å": [2.102, 2.01], "ICOHP_eV": [-1.35, -1.42], "ICOBI": [0.134, 0.161]}}, {"atoms": "2 lifted Mg, bonded to 4 Cl of the added atoms", "rise_Å": 4.0, "Bader_charge_e": [1.75, 1.73], "change_of_Löwdin_charge_e": -0.04, "back_bonds_an_atom": {"before": 6.0, "kept": 0.0, "broken": 2.5, "lost_in_the_exchange": 3.5}}], "broken_back_bonds_in_the_cell": 8}, "levels_eV": {"about": "The edges are the highest filled and lowest empty levels on the mesh, from the vacuum over the top face. The whole slab's are often states of its untreated back, so the upper half's take only levels with a third or more of their weight above about the starting slab's middle, and can jump by 1 eV or more as a level crosses that share. They are a thin slab's, which may be surface states, and aren't the bulk's ionisation energy or electron affinity.", "edges": {"r²SCAN+rVV10": {"before": {"whole_slab": [-3.83, -0.58], "upper_half": [-3.83, -0.58]}, "after": {"whole_slab": [-7.84, -4.8], "upper_half": [-7.84, "none near the gap"]}}, "HSE06": {"before": {"whole_slab": [-4.51, -0.66], "upper_half": [-4.51, -0.66]}, "after": {"whole_slab": [-8.61, -4.97], "upper_half": [-8.61, "none near the gap"]}}}, "rise_of_the_vacuum_level_over_the_held_atoms'_potential": {"r²SCAN+rVV10": 4.25, "RPBE": 4.08, "rev-vdW-DF2": 4.1, "HSE06": 4.33}}, "other_structures": {"others_that_r²SCAN+rVV10_relaxed_to_within_0.01_to_0.2_eV_a_cell": 5, "some_with_other_sites_or_bonds (which needn't be the next lowest)": [{"r²SCAN+rVV10_energy_above_this_one_eV_a_cell": 0.05, "added_atoms": "5 Cl bonded to 3 Mg; 4 Cl bonded to 2 Mg; 1 Cl bonded to 2 Mg, with at least one of those over 0.6 Å above it; 1 Cl bonded to 3 Mg, with at least one of those over 0.6 Å above it; 1 Cl bonded to 4 Mg, with at least one of those over 0.6 Å above it. Broken bonds of the surface's own: 7. New ones: 1."}, {"r²SCAN+rVV10_energy_above_this_one_eV_a_cell": 0.07, "added_atoms": "6 Cl bonded to 2 Mg; 3 Cl bonded to 3 Mg; 3 Cl bonded to 4 Mg, with at least one of those over 0.6 Å above it. Broken bonds of the surface's own: 7. New ones: 1."}]}, "structure": {"about": "Relaxed in r²SCAN+rVV10, in Cartesian Å, and without its 41 deepest atoms.", "cell": [[10.276, 0.0, 0.0], [-5.138, 8.899, 0.0], [0.0, 0.0, 28.0]], "added": ["Cl 2.64 0.02 13.67", "Cl 8.70 1.60 13.65", "Cl 4.95 7.11 13.25", "Cl -1.74 5.01 13.17", "Cl 0.95 2.25 11.41", "Cl 6.05 4.54 10.54", "Cl 3.40 8.89 10.52", "Cl 3.07 5.63 10.50", "Cl -3.43 7.82 10.47", "Cl 5.29 1.04 10.41", "Cl -0.35 6.36 10.30", "Cl 2.56 1.51 8.23"], "others": ["Mg 0.40 0.53 13.03", "Mg -3.07 6.84 12.73", "Mg -1.33 3.08 11.79", "O -1.65 3.06 9.91", "Mg -1.33 8.36 9.02", "Mg 6.90 2.97 8.89", "Mg -0.76 1.60 8.87", "Mg 4.26 7.47 8.83", "Mg 4.21 4.33 8.81", "Mg 6.72 0.04 8.78", "Mg -3.36 6.03 8.76", "Mg -0.84 4.39 8.71", "Mg 1.63 5.85 8.68", "O 5.15 6.01 7.80", "O 2.51 7.42 7.77", "O 7.63 1.48 7.71", "O -2.58 4.52 7.68", "O 10.12 0.02 7.67", "O 5.22 3.10 7.65", "O -2.49 7.38 7.62", "O 2.65 4.53 7.58", "O 0.01 8.79 7.58", "O -0.10 2.94 7.56", "O 0.07 5.76 7.52", "Mg -4.26 7.50 6.52", "Mg 5.92 1.50 6.52", "Mg 0.76 1.47 6.48", "Mg 3.49 3.04 6.47", "Mg 8.51 0.02 6.45", "Mg -1.66 5.93 6.44", "Mg 6.02 4.49 6.44", "Mg 0.82 7.36 6.44", "Mg 0.90 4.35 6.43", "Mg 3.44 5.95 6.42", "Mg 8.53 2.96 6.41", "Mg -1.67 8.82 6.40", "O 1.72 0.02 5.28", "O 4.26 1.49 5.27", "O 4.28 7.42 5.26", "O 1.74 2.93 5.26", "O -3.43 5.95 5.25", "O 1.70 8.89 5.24", "O 6.84 2.97 5.24"]}, "second_code": {"method": "r²SCAN+rVV10 single points on the same structures, in our DFT code and in VASP (600 eV), in eV. Both use one k-point, so they compare the codes and aren't converged values.", "OH(surface) + HCl(g) → Cl(surface) + H₂O(g)": {"our DFT code": 0.35, "VASP": 0.39}, "taking off MgCl₂(g)": {"our DFT code": 3.12, "VASP": 3.15}}, "run_times": ["r²SCAN+rVV10 relaxation of the starting surface in our DFT code, with other functionals' single points (108 atoms): 1,101 s on 16 vCPUs (Intel Xeon).", "r²SCAN+rVV10 relaxations of a gas in our DFT code, with other functionals' single points, 6 runs (2 to 3 atoms): 29 to 998 s each on 8 vCPUs (AMD EPYC, Intel Xeon).", "relaxations with the treatment undone, on the learned potential PET-MAD-S (1.6): 88 s on 16 vCPUs (Intel Xeon 6975P-C).", "HSE06 single points in our DFT code, from r²SCAN+rVV10's states (108 atoms): 706 s on 32 vCPUs (AMD EPYC 9755).", "basin hopping on the learned potentials PET-MAD-XS and PET-MAD-S (1.6), 3 runs (96 atoms): 2,038 to 2,624 s each on 16 vCPUs (AMD EPYC, Intel Xeon).", "relaxations with a learned potential, and not DFT, 4 runs (96 atoms): 1 to 24 s each on one shared H100.", "r²SCAN+rVV10 relaxations of a coverage's candidates in our DFT code, with other functionals' single points, 2 runs (96 atoms): 402 to 2,748 s each on 16 vCPUs (AMD EPYC 9755, Intel Xeon).", "r²SCAN+rVV10 relaxations of the surfaces that products leave behind, in our DFT code, with other functionals' single points (93 atoms): 581 s on 16 vCPUs (AMD EPYC 9755).", "HSE06 single points in our DFT code, from r²SCAN+rVV10's states (96 atoms): 48 s on one H100.", "single point with r²SCAN+rVV10 in our DFT code, 3 runs (93 to 108 atoms): 27 to 48 s each on 16 vCPUs (AMD EPYC, AMD EPYC 9755, Intel Xeon)."]}